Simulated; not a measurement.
{"property": "binding energies and charge levels of a defect pair", "host": "wurtzite GaN", "formula": "GaN", "space_group": "P6_3mc", "defect": "Fe on a site of Ga next to a vacancy of Ga", "symbol": "Fe_Ga–v_Ga", "method": "The defects' values and the gaps are calculated by DFT, and not measured. The main ones are the hybrid HSE06's, with r²SCAN's beside them where those were obtained. The program is the DFT code (and for some runs version 0.2.0), a plane-wave PAW code, at 420 eV, with one mean-value k-point in each supercell. In every functional the cell is held at r²SCAN's lattice, and the host's sites and the distances between them are r²SCAN's. At each charge r²SCAN relaxed many starts in the small cell (sites, bonds made or broken, spins and random moves), and the best of those in the main cell. HSE06 then relaxed the best few at the charges that might be stable, with further starts where a carrier might settle on one atom. Charged cells have Kumagai and Oba's correction (Phys. Rev. B 89, 195205), by our own code, with the static permittivity. Band edges are the perfect crystal's in the same functional, a hybrid's from a coarse mesh plus r²SCAN's change to a fine one, and they aren't shifted to the measured gap. As a check of the size, r²SCAN's lowest structures were relaxed again in the large cell. There is no spin–orbit coupling, dispersion term or vibrational energy. Each run's spin is collinear and fixed. Open shells with no net spin were tried only on dangling bonds in a covalent crystal, or where some moments had turned over by themselves. Holes on separate anions were mostly tried only with parallel spins, so their net spin is undecided.", "known_error": "Against 60 measured levels of pairs, most of them in Si and none a deep one in an oxide, this method's HSE06 missed by 0.09 eV on average and by at most 0.42, so close levels or spins may be in the wrong order, and 14 of the 60 came out metastable or at or beyond a band's edge. Against 18 measured binding energies HSE06 missed by 0.21 eV on average and by at most 0.74, nearly always binding too strongly. Other functionals' values weren't checked against measurements. Levels in wide-gap oxides and nitrides are probably less sure, since they move with the share of exact exchange. The large cell moved about 95% of r²SCAN's levels and bindings by 0.09 eV or less, though it tends to move a layered host's further. Searching 61 defects again, with three times the random moves, found a lower state in HSE06 for 5 of them, by 0.2 to 0.5 eV, and at 7 of 183 stable charges.", "definitions": "The two parts are nearest neighbours of their kinds of site, and an interstitial lies beside its partner or on an atom beside it. A binding energy is the separate parts' energy less the pair's, so it's positive where they attract. At a fixed charge the parts share it in the cheapest way that their counted states allow, which may leave a hole (h⁺) or an electron (e⁻) to the crystal. At a given Fermi level each has its own stable charge, and electrons come and go at that level. A neutral defect is the lowest of its neutral state and its charged ones with their carriers given to the crystal, at the band's edge or self-trapped. Each charge has the lowest sites, shape and spin that were found for it, so a level may join states on unlike sites. Levels are thermodynamic. Stable charges, structures and unlabelled values are HSE06's. A level at or just beyond an edge is of a localised state, and may lie inside the real gap, above all where HSE06's is too narrow. Another functional's values are for the same charges, from its own valence band, and may lie outside its own gap. They're left out where no such state was obtained in it, or its lowest isn't counted. A state isn't counted if a carrier has over 30% of its weight spread on the far half of the atoms, so shallow, hydrogen-like levels are missing, and such a donor or acceptor shows as charged across the gap. Nor is one in which the host breaks down at an extreme charge, by joining its anions with more holes than the parts bring or by further atoms leaving their sites, though most that have a milder charge's shape do count, as do most pairs with v_O at +2. Such states weren't searched in full. A state's energy is its cell's less the perfect cell's, with its electrons exchanged at the valence band's top and no reservoir for its atoms. Its nearest atoms are in Å from its middle. An atom's moment is the spin in its share of the cell, which can be a neighbour's dangling bond's. A small v is a vacancy.", "notes_with_values_in_HSE06_unless_they_name_another_method": ["Some of these results are doubtful; see the notes after them."], "band_gap_eV": {"HSE06": 3.2, "r2SCAN": 2.35}, "binding_energies": {"at_fixed_charge": [{"reaction": "Fe_Ga(0) + v_Ga(+1) → Fe_Ga–v_Ga(+1)", "binding_eV": {"HSE06": 0.22, "r2SCAN": 0.5, "r2SCAN_in_the_large_cell": 0.5}}, {"reaction": "Fe_Ga(0) + v_Ga(0) → Fe_Ga–v_Ga(0)", "binding_eV": {"HSE06": 0.22, "r2SCAN": 0.39, "r2SCAN_in_the_large_cell": 0.38}}, {"reaction": "Fe_Ga(0) + v_Ga(-1) → Fe_Ga–v_Ga(-1)", "binding_eV": {"HSE06": 0.21, "r2SCAN": 0.41, "r2SCAN_in_the_large_cell": 0.41}}, {"reaction": "Fe_Ga(0) + v_Ga(-2) → Fe_Ga–v_Ga(-2)", "binding_eV": {"HSE06": 0.21, "r2SCAN": 0.37, "r2SCAN_in_the_large_cell": 0.4}}, {"reaction": "Fe_Ga(0) + v_Ga(-3) → Fe_Ga–v_Ga(-3)", "binding_eV": {"HSE06": 0.24, "r2SCAN": 0.24, "r2SCAN_in_the_large_cell": 0.24}}], "by_fermi_level_in_HSE06": [{"fermi_level": "the valence band's top", "reaction": "Fe_Ga(0) + v_Ga(+1) → Fe_Ga–v_Ga(+1)", "binding_eV": {"HSE06": 0.22}}, {"fermi_level": "mid-gap", "reaction": "Fe_Ga(0) + v_Ga(-1) → Fe_Ga–v_Ga(-1)", "binding_eV": {"HSE06": 0.21}}, {"fermi_level": "the conduction band's bottom", "reaction": "Fe_Ga(-1) + v_Ga(-3) → Fe_Ga–v_Ga(-3) + e⁻", "binding_eV": {"HSE06": -0.21}}], "between_neutral_defects_in_HSE06": {"binding_eV": {"HSE06": 0.22}, "with_their_carriers_in_the_crystal": []}}, "stable_charges_in_HSE06": [1, 0, -1, -2, -3], "charge_transition_levels": [{"transition": "(+1/0)", "above_valence_band_eV": {"HSE06": 0.72, "r2SCAN": 0.15, "r2SCAN_in_the_large_cell": 0.15}, "below_conduction_band_in_HSE06_eV": 2.48}, {"transition": "(0/-1)", "above_valence_band_eV": {"HSE06": 1.43, "r2SCAN": 0.97, "r2SCAN_in_the_large_cell": 0.98}, "below_conduction_band_in_HSE06_eV": 1.76}, {"transition": "(-1/-2)", "above_valence_band_eV": {"HSE06": 1.83, "r2SCAN": 1.39, "r2SCAN_in_the_large_cell": 1.37}, "below_conduction_band_in_HSE06_eV": 1.37}, {"transition": "(-2/-3)", "above_valence_band_eV": {"HSE06": 2.19, "r2SCAN": 1.88, "r2SCAN_in_the_large_cell": 1.9}, "below_conduction_band_in_HSE06_eV": 1.0}], "parts_alone": {"Fe_Ga": {"stable_charges_in_HSE06": [0, -1], "charge_transition_levels": [{"transition": "(0/-1)", "above_valence_band_eV": {"HSE06": 2.75, "r2SCAN": 2.51, "r2SCAN_in_the_large_cell": 2.51}, "below_conduction_band_in_HSE06_eV": 0.45}]}, "v_Ga": {"stable_charges_in_HSE06": [1, 0, -1, -2, -3], "charge_transition_levels": [{"transition": "(+1/0)", "above_valence_band_eV": {"HSE06": 0.72, "r2SCAN": 0.04, "r2SCAN_in_the_large_cell": 0.04}, "below_conduction_band_in_HSE06_eV": 2.48}, {"transition": "(0/-1)", "above_valence_band_eV": {"HSE06": 1.42, "r2SCAN": 0.98, "r2SCAN_in_the_large_cell": 1.0}, "below_conduction_band_in_HSE06_eV": 1.78}, {"transition": "(-1/-2)", "above_valence_band_eV": {"HSE06": 1.83, "r2SCAN": 1.36, "r2SCAN_in_the_large_cell": 1.35}, "below_conduction_band_in_HSE06_eV": 1.37}, {"transition": "(-2/-3)", "above_valence_band_eV": {"HSE06": 2.22, "r2SCAN": 1.74, "r2SCAN_in_the_large_cell": 1.74}, "below_conduction_band_in_HSE06_eV": 0.98}]}}, "states": [{"method": "HSE06", "charge": 3, "stable_for_fermi_levels_eV": null, "net_spin_μB": 1, "structure": "One Fe lies on a 4-fold site of Ga, with 4 N at 1.64 to 1.81 Å. A 4-fold site of Ga is empty, 3.20 Å from the Fe. Its largest moments, in μB, are 2.03 on Fe, -0.87 on N, 0.86 on N and -0.86 on N. With opposed moments it may be a broken-symmetry stand-in, in which case the true spin state and the gaps to other spins may differ.", "energy_eV": {"HSE06": 3096.739}, "of_which_Kumagai_Oba_correction_eV": 0.978}, {"method": "HSE06", "charge": 2, "stable_for_fermi_levels_eV": null, "net_spin_μB": 6, "structure": "One Fe lies on a 4-fold site of Ga, with 4 N at 1.81 to 1.92 Å. A 4-fold site of Ga is empty, 3.16 Å from the Fe. Its largest moments, in μB, are 3.56 on Fe, 0.88 on N, 0.88 on N, 0.87 on N, -0.47 on N and 0.15 on N. With opposed moments it may be a broken-symmetry stand-in, in which case the true spin state and the gaps to other spins may differ.", "energy_eV": {"HSE06": 3096.233}, "of_which_Kumagai_Oba_correction_eV": 0.355}, {"method": "HSE06", "charge": 1, "stable_for_fermi_levels_eV": [0.0, 0.72], "net_spin_μB": 3, "structure": "One Fe lies on a 4-fold site of Ga, with 4 N at 1.86 to 1.96 Å. A 4-fold site of Ga is empty, 3.16 Å from the Fe. Its largest moments, in μB, are 3.97 on Fe, -0.87 on N, -0.87 on N, 0.84 on N, -0.56 on N and 0.15 on N. With opposed moments it may be a broken-symmetry stand-in, in which case the true spin state and the gaps to other spins may differ.", "energy_eV": {"HSE06": 3095.916}, "of_which_Kumagai_Oba_correction_eV": 0.029, "nearest_atoms": ["Fe 0.00 -0.91 -1.29", "N 0.00 -1.15 0.55", "N 0.00 0.92 -1.95", "N -1.60 -1.84 -1.93", "N 1.60 -1.84 -1.93", "N 0.00 0.91 3.50", "N 1.81 1.95 0.57", "N -1.81 1.95 0.57"], "next_state_found": {"method": "HSE06", "higher_by_eV": {"HSE06": 0.0}, "net_spin_μB": 7, "structure": "One Fe lies on a 4-fold site of Ga, with 4 N at 1.87 to 1.96 Å. A 4-fold site of Ga is empty, 3.16 Å from the Fe. Its largest moments, in μB, are 3.98 on Fe, 0.88 on N, 0.87 on N, 0.86 on N, -0.55 on N and 0.16 on N. With opposed moments it may be a broken-symmetry stand-in, in which case the true spin state and the gaps to other spins may differ."}}, {"method": "HSE06", "charge": 0, "stable_for_fermi_levels_eV": [0.72, 1.43], "net_spin_μB": 2, "structure": "One Fe lies on a 4-fold site of Ga, with 4 N at 1.86 to 1.96 Å. A 4-fold site of Ga is empty, 3.16 Å from the Fe. Its largest moments, in μB, are 4.00 on Fe, -0.81 on N, -0.80 on N, -0.52 on N, -0.27 on N and 0.15 on N. With opposed moments it may be a broken-symmetry stand-in, in which case the true spin state and the gaps to other spins may differ.", "energy_eV": {"HSE06": 3096.637}, "of_which_Kumagai_Oba_correction_eV": 0, "nearest_atoms": ["Fe 0.00 -0.91 -1.29", "N 0.00 -1.14 0.56", "N 0.00 0.93 -1.95", "N 1.60 -1.85 -1.94", "N -1.60 -1.84 -1.94", "N 0.00 0.91 3.32", "N 1.79 1.94 0.58", "N -1.79 1.95 0.58"], "next_state_found": {"method": "HSE06", "higher_by_eV": {"HSE06": 0.01}, "net_spin_μB": 4, "structure": "One Fe lies on a 4-fold site of Ga, with 4 N at 1.86 to 1.96 Å. A 4-fold site of Ga is empty, 3.16 Å from the Fe. Its largest moments, in μB, are 3.99 on Fe, 0.86 on N, -0.84 on N, -0.54 on N, 0.15 on N and 0.15 on N. With opposed moments it may be a broken-symmetry stand-in, in which case the true spin state and the gaps to other spins may differ."}}, {"method": "HSE06", "charge": -1, "stable_for_fermi_levels_eV": [1.43, 1.83], "net_spin_μB": 3, "structure": "One Fe lies on a 4-fold site of Ga, with 4 N at 1.86 to 1.97 Å. A 4-fold site of Ga is empty, 3.16 Å from the Fe. Its largest moments, in μB, are 4.00 on Fe, -0.84 on N, -0.55 on N, 0.15 on N, 0.15 on N and 0.14 on N. With opposed moments it may be a broken-symmetry stand-in, in which case the true spin state and the gaps to other spins may differ.", "energy_eV": {"HSE06": 3098.072}, "of_which_Kumagai_Oba_correction_eV": 0.306, "nearest_atoms": ["Fe 0.00 -0.91 -1.30", "N 0.01 -1.17 0.55", "N -0.01 0.92 -1.96", "N -1.60 -1.85 -1.94", "N 1.60 -1.85 -1.94", "N 0.02 0.89 3.37", "N -1.69 1.89 0.60", "N 1.81 1.94 0.57"], "next_state_found": {"method": "HSE06", "higher_by_eV": {"HSE06": 0.0}, "net_spin_μB": 5, "structure": "One Fe lies on a 4-fold site of Ga, with 4 N at 1.86 to 1.97 Å. A 4-fold site of Ga is empty, 3.16 Å from the Fe. Its largest moments, in μB, are 4.00 on Fe, 0.85 on N, -0.56 on N, 0.16 on N, 0.15 on N and 0.15 on N. With opposed moments it may be a broken-symmetry stand-in, in which case the true spin state and the gaps to other spins may differ."}}, {"method": "HSE06", "charge": -2, "stable_for_fermi_levels_eV": [1.83, 2.19], "net_spin_μB": 6, "structure": "One Fe lies on a 4-fold site of Ga, with 4 N at 1.84 to 2.00 Å. A 4-fold site of Ga is empty, 3.15 Å from the Fe. Its largest moments, in μB, are 4.07 on Fe, 0.85 on N, 0.34 on N, 0.14 on N, 0.14 on N and 0.12 on N.", "energy_eV": {"HSE06": 3099.9}, "of_which_Kumagai_Oba_correction_eV": 0.902, "nearest_atoms": ["Fe 0.00 -0.92 -1.28", "N 0.01 -1.11 0.55", "N -1.63 -1.85 -1.98", "N 1.63 -1.85 -1.98", "N -0.01 0.96 -1.97", "N -1.72 1.93 0.58", "N 0.02 0.93 3.39", "N 1.82 1.97 0.55"], "next_state_found": {"method": "HSE06", "higher_by_eV": {"HSE06": 0.02}, "net_spin_μB": 4, "structure": "One Fe lies on a 4-fold site of Ga, with 4 N at 1.87 to 1.97 Å. A 4-fold site of Ga is empty, 3.18 Å from the Fe. Its largest moments, in μB, are 4.03 on Fe, -0.59 on N, 0.17 on N, 0.17 on N and 0.12 on N. With opposed moments it may be a broken-symmetry stand-in, in which case the true spin state and the gaps to other spins may differ."}}, {"method": "HSE06", "charge": -3, "stable_for_fermi_levels_eV": [2.19, 3.2], "net_spin_μB": 5, "structure": "One Fe lies on a 4-fold site of Ga, with 4 N at 1.83 to 2.03 Å. A 4-fold site of Ga is empty, 3.14 Å from the Fe. Its largest moments, in μB, are 4.06 on Fe, 0.34 on N, 0.13 on N, 0.13 on N and 0.13 on N.", "energy_eV": {"HSE06": 3102.093}, "of_which_Kumagai_Oba_correction_eV": 1.841, "nearest_atoms": ["Fe -1.57 0.00 0.00", "N -0.23 -1.03 -0.71", "N -1.61 1.88 -0.65", "N -1.62 0.00 1.99", "N -3.26 -0.93 -0.64", "N 3.32 -1.01 -0.69", "N 1.57 2.03 -0.70", "N 1.57 0.00 2.18"]}], "search": {"charges_tried": [-5, -4, -3, -2, -1, 0, 1, 2, 3, 4, 5], "r2SCAN_relaxations_in_the_small_cell": 568, "r2SCAN_relaxations_in_the_main_cell": 66, "HSE06_relaxations": 59}, "host_crystal": {"lattice": "relaxed in r²SCAN", "primitive_cell_Å": ["3.1830 0.0000 0.0000", "-1.5915 2.7566 0.0000", "0.0000 0.0000 5.1833"], "atoms_Å": ["Ga 0.0000 1.8377 0.0001", "Ga 1.5915 0.9189 2.5917", "N 0.0000 1.8377 1.9530", "N 1.5915 0.9189 4.5447"], "static_permittivity_in_r2SCAN_xx_yy_zz": [9.6, 9.6, 10.6], "supercells": {"small": {"atoms": 72, "nearest_image_Å": 9.9}, "main": {"atoms": 156, "nearest_image_Å": 12.6, "matrix": [[3, -1, 1], [-2, -3, 2], [1, -2, -2]], "k_point": [0.23, 0.27, 0.25]}, "large": {"atoms": 312, "nearest_image_Å": 16.4}}}, "notes_on_the_results": {"notes_with_values_in_HSE06_unless_they_name_another_method": ["Fe_Ga–v_Ga(+1) has another spin within 0.1 eV, so its spin is undecided.", "Fe_Ga–v_Ga(0) has another spin within 0.1 eV, so its spin is undecided.", "Fe_Ga–v_Ga(-1) has another spin within 0.1 eV, so its spin is undecided.", "Fe_Ga–v_Ga(-2) has another spin within 0.1 eV, so its spin is undecided.", "Fe_Ga–v_Ga(+5) has a state in which atoms of the host have joined or left their sites, which isn't counted, whether the host or a guest holds the further holes. It would lie under the less positive charges for a Fermi level below 0.17 eV.", "v_Ga(+1) has another spin within 0.1 eV, so its spin is undecided.", "v_Ga(0) has another spin within 0.1 eV, so its spin is undecided.", "v_Ga(+2) has a state in which atoms of the host have joined or left their sites to take the further holes, which isn't counted. It would lie under the less positive charges for a Fermi level below 0.34 eV.", "v_Ga(+3) has a state in which atoms of the host have joined or left their sites to take the further holes, which isn't counted. It would lie under the less positive charges for a Fermi level below 0.28 eV."]}, "run_times": ["search of many r²SCAN relaxations, four at a time, in the small cell, 15 runs (71 to 72 atoms): 759 to 3,805 s each on 16 vCPUs (AMD EPYC, Intel Xeon).", "r²SCAN relaxation, in the main cell, 71 runs: 49 to 1,228 s each on 8 vCPUs (AMD EPYC, Intel Xeon).", "HSE06 band edges, in the primitive cell (4 atoms): 11 s on 32 vCPUs (AMD EPYC).", "r²SCAN band edges, in the primitive cell, 2 runs (4 atoms): 6 to 9 s each on 32 vCPUs (AMD EPYC).", "HSE06 relaxation, in the main cell, 60 runs: 6 to 667 s each on one H100.", "r²SCAN relaxation, in the large cell: 58 s on 32 vCPUs (AMD EPYC).", "r²SCAN relaxation, in the large cell, 5 runs: 10 to 110 s each on one H100."]}